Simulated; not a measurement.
{"formula": "Sr5Ga3", "space_group": "I4/mcm", "property": "orbital make-up of the electronic states", "method": {"name": "r²SCAN, with Löwdin's projections of the states", "program": "our DFT code", "known_error": "In our tests on 61 crystals, our DFT code and VASP agreed within 0.05 eV on a centre and 1 point on a share nine times in ten, but another choice of orbitals often changes a share by 10 to 60% of itself, and typically moves a centre by 0.1 eV, or by 0.3 for an early metal's d and 0.7 for a metal's p."}, "notes": ["Our DFT code projects the states on free atoms' orbitals, made orthogonal by Löwdin's method, and our own script averages over energy, so counts and shares are approximate."], "caution": "Some of these results are doubtful; see the notes after them.", "values": {"filled_shells": null, "shares_at_the_fermi_level_percent": null}, "structure": {"cell": {"a": 8.34, "c": 16.287}, "sites": [["Sr", "4c", 0, 0, 0], ["Sr", "16l", 0.1795, 0.6795, 0.1441], ["Ga", "4a", 0, 0, 0.25], ["Ga", "8h", 0.3967, 0.8967, 0]], "relaxed_in": "r²SCAN", "starting_structure": "a calculated one, made by putting other elements into a structure from the Materials Project or the Crystallography Open Database and relaxing it with the learned potential PET-OMat"}, "ground_state": {"method": "r²SCAN", "program": "our DFT code", "energy_above_hull_meV_per_atom": 12, "magnetic_order": "ferromagnetic"}, "notes_on_the_results": {"notes": ["A run for this analysis departs from the ground state's: a moment differs by 0.53 μB. So one of the two isn't converged, or they are in different states. For that reason its figures, which follow, don't count as the crystal's values. Filled states per atom, of the shells that this analysis covers, with their centre, and in brackets their mean energies around the 10% and the 90% mark: Ga 4s, 1.5 electrons at −5.66 eV (−7.17 to −3.36); Ga 4p, 3.2 electrons at −1.06 eV (−2.97 to −0.27). Energies are from the Fermi level, and states are counted down to −17 eV. A shell may have gaps between its marks, and a little weight in a distant band can pull either one far out.", "A run for this analysis departs from the ground state's: a moment differs by 0.53 μB. So one of the two isn't converged, or they are in different states. For that reason its figures, which follow, don't count as the crystal's values. States at the Fermi level, per eV and per atom of each element: Sr 4d 0.437, Ga 4s 0.006 and Ga 4p 0.630. So the states there are 48% Sr 4d, 41% Ga 4p and 10% in other orbitals. The d shell of Sr is wide enough to take in part of its neighbours' states, so its share can be too high. All the states, of both spins, per eV and atom: 0.571 at the Fermi level. Below it they average 0.621 over 0.3 eV and 0.749 over 1.5 eV, and above it 0.873 and 0.684. Within 1.5 eV of the Fermi level, and averaged over about 0.1 eV, that density is highest (1.50) at −0.40 eV, and stays above half of that from −0.78 to −0.23 eV. It is lowest (0.16) at +0.95 eV.", "The remaining notes are on the crystal's structure and ground state.", "DFT often gives a metal weak moments that the real one lacks, so this one's may not be real."]}, "run_times": {"this_property": ["Our DFT code, r²SCAN single point with density of states, 8 runs (16 atoms, 9×9×9 k-mesh for the density of states, spin-polarised): from 2.0 min (5×5×5 k-mesh) to 7.4 min (8×8×8 k-mesh) on 16 vCPUs, summing to 37 min.", "Of these, the runs added for the analysis of the shells (methods run: r²SCAN) used 5.1 vCPU-hours.", "Of these, the runs added for the analysis of the Fermi level (methods run: r²SCAN) used 4.8 vCPU-hours.", "A calculation may also rest on runs that weren't added for it."]}}